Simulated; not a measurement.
{"formula": "YPd4Au3O12", "space_group": "Im-3", "property": "plasma frequency and Fermi velocity", "method": {"name": "r²SCAN", "program": "The DFT code and BoltzTraP2 26.3.1", "known_error": "In our tests on 28 metals, its plasma frequencies missed the measured ones by 13% in the median and were mostly too high, most of all in the magnets Fe and FeSn, at 1.7 and 2.6 times the measured."}, "notes": ["BoltzTraP2 interpolated the bands from 148 irreducible k-points. The sums over the Fermi surface are at 300 K, without spin–orbit coupling. The plasma frequency is Drude's, unscreened. All electrons are taken to have one mean free path λ, which isn't calculated. Correlations that make electrons heavier are left out."], "structure": {"cell": {"a": 7.707}, "sites": [["Y", "2a", 0, 0, 0], ["Pd", "8c", 0.25, 0.25, 0.25], ["Au", "6b", 0, 0.5, 0.5], ["O", "24g", 0, 0.1646, 0.2948]], "relaxed_in": "r²SCAN", "starting_structure": "a calculated one from the Open Quantum Materials Database"}, "values": {"plasma_frequency_eV": 3.29, "rms_fermi_velocity_1e5_m_per_s": 3.31, "resistivity_times_mean_free_path_1e-16_ohm_m2": 15.7}, "ground_state": {"method": "r²SCAN", "program": "dft", "energy_above_hull_meV_per_atom": 50, "magnetic_order": "none"}, "notes_on_the_results": {"notes": ["On their own k-mesh, these sums have 0.43 states per eV and atom at the Fermi level."]}, "run_times": {"this_property": ["r²SCAN single point with band energies (20 atoms, 6×6×6 k-mesh, bands at 24 k-points): 27 s on 4 vCPUs (Intel Xeon).", "r²SCAN single point with band energies, 4 runs (20 atoms, 6×6×6 k-mesh): from 11 s (bands at 57 k-points) to 42 s (bands at 320 k-points) on 16 vCPUs (Intel Xeon), summing to 1.7 min.", "BoltzTraP2, band interpolation and Boltzmann transport, 3 runs (20 atoms, 5 bands): from 3 s (24 irreducible k-points) to 4 s (148 irreducible k-points) on 4 vCPUs (AMD EPYC), summing to 10 s.", "Together these used 29 vCPU-minutes."]}}